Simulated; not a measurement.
{"formula": "BaRh6Ga12", "space_group": "R-3m", "property": "Bader charges", "method": {"name": "r²SCAN, with Bader's analysis of the density", "program": "our DFT code", "known_error": "In our tests on over 100 crystals, our DFT code's and VASP's mean charges of an element differed by 0.01 e in the median, and by about 0.3 e at most, in perchlorates, where our DFT code's match a calculation with all the electrons."}, "notes": ["Sites are numbered by element in the order of the structure's list, and are given only where an element's atoms differ by 0.05 e or more.", "A Bader charge is not an oxidation state: in a salt it's usually smaller, and in an alloy it also counts how the atoms share the space.", "Our own script averages the atoms' charges, and gives any maximum of the density on a bond between two like atoms of a non-metal or metalloid to those atoms.", "Electrons between the atoms, as in an electride, count as an atom's unless the density has a maximum there."], "structure": {"cell": {"a": 11.382, "c": 8.653}, "sites": [["Ba", "3a", 0, 0, 0], ["Rh", "18h", 0.1374, 0.8626, 0.5907], ["Ga", "18g", 0.3829, 0, 0.5], ["Ga", "18h", 0.0948, 0.9052, 0.3211]], "relaxed_in": "r²SCAN", "starting_structure": "a calculated one from the Alexandria database"}, "values": {"mean_charges_e": {"Ba": 1.27, "Rh": -0.91, "Ga": 0.35}, "charges_of_unlike_sites_e": {"Ga1": 0.4, "Ga2": 0.3}, "mean_basin_volumes_Å3": {"Ba": 26.6, "Rh": 19.5, "Ga": 15.0}}, "ground_state": {"method": "r²SCAN", "program": "our DFT code", "energy_above_hull_meV_per_atom": 20, "magnetic_order": "none"}, "run_times": {"this_property": ["Our DFT code, r²SCAN single point with Bader charges (19 atoms, 7×7×7 k-mesh): 31 s on 16 vCPUs (Intel Xeon)."]}}